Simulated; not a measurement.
{"formula": "Hg3Se2S", "space_group": "Cmc2_1", "property": "lattice thermal conductivity", "of": {"temperature_K": 600}, "method": {"name": "the phonons' Boltzmann equation with three-phonon, four-phonon and isotope scattering but none by electrons, and wave-like tunnelling between branches, on forces from r²SCAN+rVV10", "program": "The DFT code, phono3py 4.13 and FourPhonon 1.3, with our own scripts for the force constants", "known_error": "In our tests near 300 K, some in PBEsol, crystals that were too anharmonic for this method or had imaginary modes came out at 0.3 to 4 times the measured value."}, "notes": ["Se and S are ordered here on sites with like surroundings, over which a real sample may mix them at random. The conductivity is the ordered model's. Scattering by disorder is left out, so the disordered alloy's may be several times lower, above all where it mixes unlike masses.", "An element's sites are numbered in the order in which the structure lists them.", "The supercells' electrons are smeared by 0.2 eV, which weakens any anomaly that comes from the Fermi surface.", "Wavevectors q are in the reciprocal axes of the conventional cell.", "The values leave out spin–orbit coupling."], "caution": "Some of these results are doubtful; see the notes after them.", "values": {"conductivity_W_per_m_K": null}, "structure": {"cell": {"a": 12.867, "b": 7.407, "c": 7.009}, "sites": [["Hg", "4a", 0, 0.1567, 0], ["Hg", "8b", 0.1621, 0.3294, 0.4802], ["Se", "8b", 0.1648, 0.3302, 0.8613], ["S", "4a", 0, 0.1639, 0.3638]], "relaxed_in": "r²SCAN+rVV10", "starting_structure": "a calculated one from the Alexandria database"}, "ground_state": {"method": "r²SCAN+rVV10", "program": "dft", "energy_above_hull_meV_per_atom": 35, "magnetic_order": "none"}, "notes_on_the_results": {"notes": ["The conductivity isn't settled, since in displacements as large as thermal motion's at 600 K the cubic forces are 39.4% of the harmonic ones, and we trust force constants of the lattice at rest only up to 30%. The fitted force constants give no imaginary phonon.", "Its phonons' widths are on average 62.3% of their frequencies, counting none as over 100%, where we trust this perturbation theory only up to 8%. Without four-phonon scattering, whose calculated rates are unsure once they are so high, the mean width would be 13.7%. The solution itself came to 0.33 W/(m K), as a mean over directions. That and the figures below may be far off, and count as no values. In our tests, crystals that were too anharmonic mostly came out at 0.4 to 0.9 times their measured conductivities, but CuI at 4 times. The force constants were fitted to the forces in 118 randomly displaced supercells, without the long-range forces of Born charges, which need a gap.", "By direction, the solution came to 0.33 W/(m K) along a, 0.33 along b and 0.33 along c.", "In r²SCAN+rVV10 the crystal has no gap, or one of under 0.1 eV. Heat that electrons carry, which is most of a good metal's, is left out, and so is their scattering of phonons. In our test, InAs, InSb and black phosphorus, whose calculated gaps are under 0.1 eV, came within 13% of their measured conductivities. Cu, TiC and θ-TaN came within 15% of the lattice's part in published calculations that have that scattering, but W was 4 times as high. Al was about 2 to 3.5 times as high as published even without it. TiN, HfN, TaC and NbC, which were checked for their high values, were 4 to 9 times as high as published lattice parts.", "The heat capacity is 1.47 MJ/(m³ K). In displacements as large as classical thermal motion's, the cubic forces are 39% of the harmonic ones. The strongest bonds set that figure, which says little of a loosely held atom. Over all the modes, most of which carry little heat, the phonons' widths are on average 62.3% of their frequencies, and would be 13.7% without four-phonon scattering. Four-phonon collisions make 68% of the scattering of those that carry the heat.", "Half of the heat is carried by phonons below 61 cm⁻¹, and nine tenths below 84, in a spectrum that reaches 266 and whose widest gap runs from 177 to 234. Half is carried by free paths of over 0.84 nm, in modes that hold 2.3% of the heat capacity. Half is carried by phonons that are faster than 1.3 km/s, and half by those that live longer than 0.55 ps. These medians follow whichever modes still carry the heat, so more scattering can raise them.", "By frequency, in steps of 10 cm⁻¹ from zero, the shares of the heat are 11, 11, 4, 3, 7, 12, 14, 21, 12 and 1%, with 5% above 100. By branch, counted from the lowest at each wavevector, the first 6 carry 9, 10, 1, 1, 1 and 0%, and the other 30 together 78%.", "These are the 8 modes with the largest shares of the heat on this mesh of 810 wavevectors, each with its number of equivalent wavevectors, its frequency, speed and lifetime, and their joint share: branch 2 at q = (1/5, 1/9, 0), ×4, 8 cm⁻¹, 1.1 km/s, 6.8 ps, 1.4%; branch 2 at q = (1/5, 0, 0), ×2, 7 cm⁻¹, 1.2 km/s, 8.6 ps, 1.4%; branch 1 at q = (1/5, 0, 1/9), ×4, 8 cm⁻¹, 1.1 km/s, 5.6 ps, 1.3%; branch 2 at q = (0, 1/9, 1/9), ×4, 10 cm⁻¹, 1.3 km/s, 3.9 ps, 1.3%; branch 2 at q = (0, 1/9, 0), ×2, 6 cm⁻¹, 1.1 km/s, 10 ps, 1.3%; branch 1 at q = (0, 0, 1/9), ×2, 5 cm⁻¹, 0.93 km/s, 12 ps, 1.1%; branch 2 at q = (1/5, 1/9, 1/9), ×8, 12 cm⁻¹, 1.2 km/s, 1.7 ps, 0.9%; branch 1 at q = (1/5, 1/9, 1/9), ×8, 10 cm⁻¹, 1.0 km/s, 2.4 ps, 0.8%. The modes nearest Γ also stand for the longer waves that the mesh misses, so their shares, and those of the lowest frequencies, depend on the mesh. The four-phonon rates are sampled at random, so the lifetime and share of a mode that is scattered mostly that way can be far off.", "It would be 76% higher without four-phonon scattering, the same with one isotope of each element, and the same by relaxation times, which treat every collision as resisting the flow. Tunnelling between modes gives 84% of it, or 0.28 W/(m K), which is left out of the shares of the heat above. In grains of 100 nm, whose walls scatter every phonon, it is 0.33 W/(m K), or 100% as much. Of the heat in those grains, tunnelling aside, half is carried below 62 cm⁻¹ and nine tenths below 85, and the lowest three branches carry 19%. Tunnelling isn't calculated again for the mean values without four-phonon scattering, with one isotope of each element and in grains, but is held at 0.28 W/(m K).", "By the fitted force constants, the lowest optical mode at Γ is 16 cm⁻¹, moving the atoms mostly along b, with 84% of its kinetic energy on Hg (74% on Hg2) and 15% on Se; and the lowest mode of the waves that double the cell, at q = (0, 0, 1/2), is 8 cm⁻¹, with 85% of its kinetic energy on Hg (74% on Hg2 and 11% on Hg1) and 14% on Se. Under 40 cm⁻¹ the fit can be off by tens of cm⁻¹, and can hide a weak instability.", "At 600 K its phonons are strongly damped. Heat then also shifts their frequencies, which is left out, and can change the value by a third or more.", "Its harmonic spectrum, by frozen waves, leaves it unsettled whether any mode is imaginary.", "The remaining notes are on the crystal's structure and ground state.", "The ground state's bands, in r²SCAN+rVV10, touch or overlap only slightly, and that functional can close a real gap."]}, "run_times": {"this_property": ["Drawing of randomly displaced supercells: 1 s on 4 vCPUs (AMD EPYC).", "r²SCAN+rVV10 single point, 122 runs: from 20 s (36 atoms, 16 k-points) to 2.0 min (60 atoms, 16 k-points) on 16 vCPUs (AMD EPYC), summing to 2.0 h.", "phono3py and FourPhonon, phonon Boltzmann transport with three-phonon scattering and randomly sampled four-phonon processes, after a fit of force constants to given forces (12 atoms, 810 three-phonon q-points): 4.2 min on 16 vCPUs (AMD EPYC).", "Together these used 33 vCPU-hours."]}}